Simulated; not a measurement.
{"formula": "K2Tl2MnO6", "space_group": "C2/m", "property": "magnetic ground state among collinear orders", "method": {"name": "r²SCAN", "program": "dft", "known_error": "On insulators without a U in our tests, it told rightly whether a magnet has a net moment or is an antiferromagnet in 124 of 135, missed measured ordered moments by 0.4 μB on average, and gave an order to 9 of 22 that really have none. Its competing phases and elements may have used any of our builds. Put on one zero, their energies agreed within 0.13 meV per atom in nine of ten, but about one magnetic run in fifty ended in another state."}, "notes": ["The moments are spins alone, and a site's is that within a sphere whose radius is about 0.4 of its atom's shortest bond.", "A label such as O2 counts that element's sites, in the structure's order.", "The values with spin–orbit coupling rest on a further run, with no atom moved and the spins started along c. All the others leave it out."], "caution": "Some of these results are doubtful; see the notes after them.", "values": {"magnetic_order": "antiferromagnetic", "kind_of_order_is_decided_in_this_method": true, "net_moment_μB_per_formula_unit": 0.0, "site_moments_μB": {"Mn": [2.57, -2.57], "O2": [0.05, -0.05]}, "with_spin_orbit": {"sizes_of_spin_moments_μB": {"Mn": 2.57}}, "without_it_on_the_same_k_points": {"sizes_of_spin_moments_μB": {"Mn": 2.57}}, "list_of_orders": [{"order": "the ground state's order (spins opposed in all of the Mn–Mn pairs at 5.59 Å and none at 6.48 Å)", "energy_meV_per_magnetic_atom": -34}, {"order": "spins opposed in half of the Mn–Mn pairs at 5.59 Å and none at 6.48 Å", "energy_meV_per_magnetic_atom": -32}, {"order": "spins opposed in half of the Mn–Mn pairs at 5.59 Å and all at 6.48 Å", "energy_meV_per_magnetic_atom": -32}, {"order": "spins opposed in all of the Mn–Mn pairs at 5.59 Å and all at 6.48 Å", "energy_meV_per_magnetic_atom": -32}, {"order": "parallel spins", "energy_meV_per_magnetic_atom": 0}]}, "structure": {"cell": {"a": 5.68, "b": 9.631, "c": 6.481, "beta": 107.31}, "sites": [["K", "4g", 0, 0.1702, 0], ["Tl", "4h", 0, 0.335, 0.5], ["Mn", "2c", 0, 0, 0.5], ["O", "4i", 0.2231, 0, 0.326], ["O", "8j", 0.2009, 0.1444, 0.6759]], "relaxed_in": "r²SCAN", "starting_structure": "a calculated one from the Alexandria database"}, "ground_state": {"method": "r²SCAN", "program": "dft", "energy_above_hull_meV_per_atom": 54}, "notes_on_the_results": {"notes": ["By their coarse meshes of k-points, the list's energies can be several meV off.", "Spins are opposed in all of the Mn–Mn pairs at 5.59 Å and in none at 5.68 Å. The spins form alternating (010) layers, 4.8 Å apart.", "This is the lowest state found from seven collinear starts. The list's distances and energies, per Mn, are from rougher runs with fewer k-points, on the structure relaxed from parallel spins. With the two compared states relaxed and with the full k-points, this state lies 33 meV per Mn below parallel spins. The list leaves out further states, from 0.0 up.", "By our own fit to the orders' energies, the couplings compete. So a non-collinear order, which this search leaves out, is likely to be lower.", "Without a U, the gap in r²SCAN of a compound with moments on an open d shell can be several times too narrow."]}}